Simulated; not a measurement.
{"formula": "Cs3WF8", "space_group": "I-42m", "property": "electric field gradients and quadrupole couplings", "method": {"name": "r²SCAN+U (U = 3 eV on W)", "program": "dft", "known_error": "In our tests on 74 crystals, none a known magnet or with a U, 83 quadrupole couplings lay typically 10% from the measured ones, but small ones can be far off, and in four salts with nearly degenerate d orbitals Fe's Mössbauer splittings were mostly 1.6 to 3 times too large."}, "notes": ["The gradients are for atoms at rest. Vzz is the tensor's principal value of largest size. A coupling is the size of eQVzz/h, for the isotope's tabulated quadrupole moment Q (Stone, IAEA, INDC(NDS)-0833, 2021). A site's number counts its element's sites in the structure's order.", "Spin–orbit coupling is left out, which can move the gradients at and beside W. In our tests it moved some heavy elements' by next to nothing, and Bi's in Bi₂Se₃ by over half.", "We haven't compared a gradient at W with measurement, so the known error doesn't cover it.", "The gradients are those of the magnetic state, whose order, uneven filling of the orbitals or slight distortion can give a site a gradient or an asymmetry that the structure's symmetry forbids. Where it makes a site's atoms differ, the largest is given. An NQR line leaves out the hyperfine field of that order, which would split it.", "The remaining notes are on the crystal's structure and ground state.", "The gap in r²SCAN+U may be too narrow, but a U on Mo or W can also open a gap in a crystal that is really a metal.", "The magnetic orders were compared without spin–orbit coupling, which is strong on W, and can change which is lowest.", "r²SCAN+U can choose the wrong magnetic order, or give one to a crystal that really has none.", "A U can give moments to a compound with one d electron that really has none, as it does the metal SrVO₃, and VO₂, whose ions really pair."], "caution": "The crystal's structure or ground state is in some doubt; see the notes after the results.", "values": {"sites": {"Cs1": {"Vzz_1e21_V_per_m2": -6.77, "asymmetry": 0.0, "Vzz_axis": "along c", "isotope": "133Cs", "quadrupole_coupling_size_MHz": 0.561, "highest_NQR_line_MHz": 0.12}, "Cs2": {"Vzz_1e21_V_per_m2": 15.1, "asymmetry": 0.0, "Vzz_axis": "along c", "isotope": "133Cs", "quadrupole_coupling_size_MHz": 1.25, "highest_NQR_line_MHz": 0.268}, "W": {"Vzz_1e21_V_per_m2": 20.2, "asymmetry": 0.0}, "F1": {"Vzz_1e21_V_per_m2": 12.9, "asymmetry": 0.11}, "F2": {"Vzz_1e21_V_per_m2": 11.8, "asymmetry": 0.24}}}, "structure": {"cell": {"a": 7.121, "c": 9.104}, "sites": [["Cs", "2a", 0, 0, 0], ["Cs", "4d", 0, 0.5, 0.25], ["W", "2b", 0, 0, 0.5], ["F", "8i", 0.1161, 0.1161, 0.3225], ["F", "8i", 0.1923, 0.1923, 0.5659]], "relaxed_in": "r²SCAN+U (U = 3 eV on W)", "starting_structure": "a calculated one from the Alexandria database"}, "ground_state": {"method": "r²SCAN+U", "program": "dft", "energy_above_hull_meV_per_atom": 0, "magnetic_order": "ferromagnetic", "kind_of_order_is_decided_in_this_method": false}, "notes_on_the_results": {"notes": ["The remaining notes are on the crystal's structure and ground state.", "The magnetic order is undecided, since the lowest states are too close to rank with confidence.", "The gap depends on the order: in r²SCAN+U and on the same k-points, another state, with opposed spins and no net moment, has a gap that is 0.11 eV wider.", "The electrons with a U may settle in several states, and this is the lowest that a search found in this cell."]}, "run_times": {"this_property": ["r²SCAN+U single point with electric field gradients (12 atoms, 192 k-points, spin-polarised): 40 s on 4 vCPUs (AMD EPYC)."]}}